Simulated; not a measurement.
{"formula": "C8H20Cl5Hg2N", "space_group": "P-1", "property": "orbital make-up of the electronic states", "method": {"name": "r²SCAN+rVV10, with Löwdin's projections of the states", "program": "our DFT code", "known_error": "In our tests on 61 crystals, our DFT code and VASP agreed within 0.05 eV on a centre and 1 point on a share nine times in ten, but another choice of orbitals often changes a share by 10 to 60% of itself, and typically moves a centre by 0.1 eV, or by 0.3 for an early metal's d and 0.7 for a metal's p."}, "notes": ["Our DFT code projects the states on free atoms' orbitals, made orthogonal by Löwdin's method, and our own script averages over energy, so counts and shares are approximate.", "A shell's centre is the mean energy of the middle 80% of its filled states, over all its element's atoms, and its marks are the means around their 10% and 90% points. Its count includes its share of the bonds, so a formally empty shell has one too.", "Energies are from the valence-band top, and states are counted down to −12 eV, or −17 for Hg 5d. A shell may have gaps between its marks, so its centre is a mean and needn't be a level. Weight in a distant band can pull a mark far out, and the centre too.", "The shares of the highest filled and the lowest empty state are means over any states that are degenerate with them. Those within 0.3 eV can differ, since a flatter band nearby can outweigh that state.", "These states are calculated without spin–orbit coupling, which would split Hg 5d.", "The remaining notes are on the crystal's structure and ground state.", "In a crystal of molecules, the gap in r²SCAN+rVV10 was typically 35 to 45% narrower than by G₀W₀ in our tests."], "caution": "Some of these results are doubtful; see the notes after them.", "structure": {"cell": {"a": 8.16, "b": 10.227, "c": 10.791, "alpha": 106.18, "beta": 96.72, "gamma": 108.11}, "sites": [["N", "2i", 0.2032, 0.3978, 0.203], ["H", "2i", 0.0221, 0.0396, 0.1912], ["H", "2i", -0.0044, 0.1067, 0.0595], ["H", "2i", 0.058, 0.6458, 0.6443], ["H", "2i", 0.0634, 0.6569, 0.8836], ["H", "2i", 0.0646, 0.5324, 0.1749], ["H", "2i", 0.0594, 0.5459, 0.4066], ["H", "2i", 0.1041, 0.8489, 0.8055], ["H", "2i", 0.1543, 0.5311, 0.6929], ["H", "2i", 0.1276, 0.279, 0.0001], ["H", "2i", 0.1876, 0.2948, 0.3471], ["H", "2i", 0.1827, 0.5441, 0.0181], ["H", "2i", 0.2978, 0.2352, 0.2241], ["H", "2i", 0.2933, 0.455, 0.9138], ["H", "2i", 0.3064, 0.5413, 0.3974], ["H", "2i", 0.353, 0.3289, 0.0705], ["H", "2i", 0.3576, 0.6217, 0.2757], ["H", "2i", 0.4112, 0.5839, 0.0714], ["H", "2i", 0.3771, 0.3879, 0.6063], ["H", "2i", 0.4245, 0.5083, 0.7686], ["H", "2i", 0.4722, 0.5787, 0.6394], ["Hg", "2i", 0.241, 0.9966, 0.4811], ["Hg", "2i", 0.464, 0.9476, 0.1572], ["C", "2i", 0.0304, 0.5494, 0.6746], ["C", "2i", 0.0135, 0.134, 0.1665], ["C", "2i", 0.0352, 0.432, 0.1986], ["C", "2i", 0.1815, 0.2623, 0.241], ["C", "2i", 0.2437, 0.3685, 0.0664], ["C", "2i", 0.2854, 0.497, 0.0167], ["C", "2i", 0.3506, 0.5266, 0.3049], ["C", "2i", 0.4717, 0.4903, 0.6773], ["Cl", "2i", 0.0139, 0.1838, 0.5064], ["Cl", "2i", 0.1676, 0.8219, 0.1875], ["Cl", "2i", 0.3244, 0.1551, 0.7612], ["Cl", "2i", 0.4298, 0.8172, 0.8867], ["Cl", "2i", 0.4966, 0.1541, 0.4408]], "relaxed_in": "r²SCAN+rVV10", "starting_structure": "a measured one from the Crystallography Open Database"}, "values": {"filled_shells": {"N 2p": {"electrons_per_atom": 3.1, "centre_eV": -6.12, "lower_mark_eV": -10.6, "upper_mark_eV": -2.3}, "H 1s": {"electrons_per_atom": 0.7, "centre_eV": -4.36, "lower_mark_eV": -9.6, "upper_mark_eV": -2.1}, "Hg 5d": {"electrons_per_atom": 9.9, "centre_eV": -5.02, "lower_mark_eV": -5.6, "upper_mark_eV": -3.2}, "C 2p": {"electrons_per_atom": 3.1, "centre_eV": -4.01, "lower_mark_eV": -7.4, "upper_mark_eV": -2.2}, "Cl 3p": {"electrons_per_atom": 5.6, "centre_eV": -1.24, "lower_mark_eV": -3.8, "upper_mark_eV": -0.2}}, "shares_within_0.3_eV_of_the_valence_band_top_percent": {"Cl 3p": 87, "Hg 5d": 10, "C 2p": 1, "the rest": 2}, "shares_within_0.3_eV_of_the_conduction_band_bottom_percent": {"Cl 3p": 33, "Hg 5d": 3, "H 1s": 2, "C 2p": 1, "the rest": 61}, "shares_of_the_highest_filled_state_percent": {"Cl 3p": 85, "Hg 5d": 12, "C 2p": 1, "the rest": 2}, "shares_of_the_lowest_empty_state_percent": {"Cl 3p": 31, "Hg 5d": 3, "H 1s": 3, "C 2p": 1, "the rest": 62}}, "ground_state": {"method": "r²SCAN+rVV10", "program": "our DFT code", "energy_above_hull_meV_per_atom": 59, "magnetic_order": "none"}, "notes_on_the_results": {"notes": ["What a shell has below the lowest energy that is counted, as in the 2s bands of N, O and F, is left out, so its count can be short. That limit may run through a band here, so the marks and centres of N 2p may depend on it.", "The rest of the states lies in shells that aren't named, such as most elements' outer s, or in no orbital, as between the atoms. At the conduction-band bottom it is so large that the named shells are a poor description. Most metals' empty p shells aren't projected on, so their neighbours' counts and shares take in part of that weight.", "The remaining notes are on the crystal's structure and ground state.", "Its volume ends 7% smaller than in the measured structure from which it began. The calculation leaves out thermal and zero-point expansion."]}, "run_times": {"this_property": ["Our DFT code, r²SCAN+rVV10 single point with density of states (72 atoms, 36 k-points, 288-point k-mesh for the density of states): 5.1 min on 16 vCPUs (Intel Xeon)."]}}